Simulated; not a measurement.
{"series": "Core levels after a step on bare InAs(110): MMe₃ dissociates at its bond to Me", "what_changes": "the central atom M", "about": "These values are gathered from the members' own records, and the series may have further members that aren't given here. A pair of members is compared in the methods that have both. The methods disagree on it if two put it in opposite orders, each by more than any stated margin, and it's otherwise too close to tell if one is within that margin. Signs are counted likewise. A percentage is null where the mean size is within the margin. Agreement between methods doesn't show that they're right.", "quantities": [{"quantity": "C 1s binding energy from the clean face's vacuum level, in eV", "methods_and_checks": ["Plane-wave PAW DFT in VASP 6.6.1, as the difference of total energies with and without a core hole, corrected on a surface for the hole's periodic images. Each functional takes the same structure, which r²SCAN+rVV10 in our DFT code relaxed, mostly from a learned potential's proposal. Each element's binding energies are tied to one measured line, so the functionals' agreement on their size shows little, and it's their changes between members that test them. The runs have a frozen core, and on our test molecules r²SCAN's 2p shifts of Al, Si, P and S were on average 6 to 7% larger than all-electron PySCF's, by up to 0.6 eV, and some metals' were off by as large a share or more. A small shift whose initial- and final-state parts nearly cancel can be off by a larger one. A member with unlike atoms of an element gives the sort that its note names. Unless the quantity names an element, that atom can be of another element from one member to the next, as the one that binds comes first. Outside metals each face has its own zero, its vacuum level, so a change of binding energy between faces includes that of their potentials, and spectra wouldn't show it as it stands. Members can differ in their site and coverage, and their own records have the known errors."], "members": [{"member": "Al (monomer)", "note": "1s of C in CH3, bonded to 3 H, and to In of the surface; its sort is unchecked against measurements", "r²SCAN": 287.71, "HSE06": 287.69, "PBEsol": 287.81}, {"member": "In", "note": "1s of C in CH3, bonded to 3 H, and to In of the surface; its sort is unchecked against measurements", "r²SCAN": 287.77, "HSE06": 287.76, "PBEsol": 287.87}], "agreement": {"margin": 0.1, "all methods": {"on_each_member's_sign": {"agree": 2, "disagree": 0}, "on_each_pair's_order": {"agree": 0, "disagree": 0, "too_close_to_tell": 1}}, "HSE06 against r²SCAN": {"on_each_member's_sign": {"agree": 2, "disagree": 0}, "on_each_pair's_order": {"agree": 0, "disagree": 0, "too_close_to_tell": 1}, "mean_difference": -0.015, "mean_absolute_difference_as_percent_of_the_mean_size": 0.0, "mean_absolute_difference_in_changes_between_members_as_percent_of_their_mean_size": null}, "PBEsol against r²SCAN": {"on_each_member's_sign": {"agree": 2, "disagree": 0}, "on_each_pair's_order": {"agree": 0, "disagree": 0, "too_close_to_tell": 1}, "mean_difference": 0.1, "mean_absolute_difference_as_percent_of_the_mean_size": 0.0, "mean_absolute_difference_in_changes_between_members_as_percent_of_their_mean_size": null}}}, {"quantity": "shift from the substrate's own line, of a surface atom that the species has changed, in eV", "methods_and_checks": ["Plane-wave PAW DFT in VASP 6.6.1, as the difference of total energies with and without a core hole, corrected on a surface for the hole's periodic images. Each functional takes the same structure, which r²SCAN+rVV10 in our DFT code relaxed, mostly from a learned potential's proposal. Each element's binding energies are tied to one measured line, so the functionals' agreement on their size shows little, and it's their changes between members that test them. The runs have a frozen core, and on our test molecules r²SCAN's 2p shifts of Al, Si, P and S were on average 6 to 7% larger than all-electron PySCF's, by up to 0.6 eV, and some metals' were off by as large a share or more. A small shift whose initial- and final-state parts nearly cancel can be off by a larger one. A member with unlike atoms of an element gives the sort that its note names. Unless the quantity names an element, that atom can be of another element from one member to the next, as the one that binds comes first. Outside metals each face has its own zero, its vacuum level, so a change of binding energy between faces includes that of their potentials, and spectra wouldn't show it as it stands. Members can differ in their site and coverage, and their own records have the known errors."], "members": [{"member": "Al (monomer)", "note": "3d5/2 of surface In bonded to 3 As, and to C of the species; its sort is unchecked against measurements", "r²SCAN": -0.26, "HSE06": -0.26, "PBEsol": -0.23}, {"member": "In", "note": "3d5/2 of surface In bonded to 3 As, and to C of the species; its sort is unchecked against measurements", "r²SCAN": -0.34, "HSE06": -0.35, "PBEsol": -0.29}], "agreement": {"margin": 0.1, "all methods": {"on_each_member's_sign": {"agree": 2, "disagree": 0}, "on_each_pair's_order": {"agree": 0, "disagree": 0, "too_close_to_tell": 1}}, "HSE06 against r²SCAN": {"on_each_member's_sign": {"agree": 2, "disagree": 0}, "on_each_pair's_order": {"agree": 0, "disagree": 0, "too_close_to_tell": 1}, "mean_difference": -0.005, "mean_absolute_difference_as_percent_of_the_mean_size": 1.7, "mean_absolute_difference_in_changes_between_members_as_percent_of_their_mean_size": null}, "PBEsol against r²SCAN": {"on_each_member's_sign": {"agree": 2, "disagree": 0}, "on_each_pair's_order": {"agree": 0, "disagree": 0, "too_close_to_tell": 1}, "mean_difference": 0.04, "mean_absolute_difference_as_percent_of_the_mean_size": 13.3, "mean_absolute_difference_in_changes_between_members_as_percent_of_their_mean_size": null}}}]}